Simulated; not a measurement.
{"formula": "Zr3NiIr2InGa2", "space_group": "Amm2", "property": "plasma frequency and Fermi velocity", "method": {"name": "r²SCAN", "program": "The DFT code and BoltzTraP2 26.3.1", "known_error": "In our tests on 28 metals, its plasma frequencies missed the measured ones by 13% in the median and were mostly too high, most of all in the magnets Fe and FeSn, at 1.7 and 2.6 times the measured."}, "notes": ["BoltzTraP2 interpolated the bands from 578 irreducible k-points. The sums over the Fermi surface are at 300 K, without spin–orbit coupling. The plasma frequency is Drude's, unscreened. All electrons are taken to have one mean free path λ, which isn't calculated. Correlations that make electrons heavier are left out."], "structure": {"cell": {"a": 3.327, "b": 12.707, "c": 7.344}, "sites": [["Zr", "2a", 0, 0, 0], ["Zr", "4d", 0, 0.2034, 0.415], ["Ni", "2a", 0, 0, 0.634], ["Ir", "4e", 0.5, 0.1684, 0.1069], ["In", "2b", 0.5, 0, 0.3583], ["Ga", "4e", 0.5, 0.1306, 0.7398]], "relaxed_in": "r²SCAN", "starting_structure": "a calculated one from the Open Quantum Materials Database"}, "values": {"plasma_frequency_eV": 2.62, "rms_fermi_velocity_1e5_m_per_s": 3.16, "resistivity_times_mean_free_path_1e-16_ohm_m2": 27.9, "lowest_plasma_frequency_eV": 1.15, "highest_plasma_frequency_eV": 4.19, "resistivity_times_mean_free_path_along_best_axis_1e-16_ohm_m2": 12.7, "resistivity_times_mean_free_path_along_worst_axis_1e-16_ohm_m2": 70.8}, "ground_state": {"method": "r²SCAN", "program": "dft", "energy_above_hull_meV_per_atom": 0, "magnetic_order": "none"}, "notes_on_the_results": {"notes": ["The plasma frequency is 4.19 eV along a, 1.30 along c and 1.15 along b, with a root mean square of 2.62. On their own k-mesh, these sums have 0.46 states per eV and atom at the Fermi level.", "The resistivity times λ is 12.7 × 10⁻¹⁶ Ω m² along a, 68.1 along b and 70.8 along c, with a harmonic mean of 27.9."]}, "run_times": {"this_property": ["r²SCAN single point with band energies (9 atoms, 288 k-points, bands at 92 k-points): 25 s on 4 vCPUs (AMD EPYC).", "r²SCAN single point with band energies, 4 runs (9 atoms, 288 k-points): from 17 s (bands at 228 k-points) to 31 s (bands at 320 k-points) on 16 vCPUs (AMD EPYC), summing to 92 s.", "BoltzTraP2, band interpolation and Boltzmann transport, 3 runs (9 atoms, 5 bands): from 4 s (92 irreducible k-points) to 4 s (578 irreducible k-points) on 4 vCPUs (Intel Xeon), summing to 12 s.", "Together these used 27 vCPU-minutes."]}}